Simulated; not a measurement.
{"formula": "Sc2PtZn", "space_group": "P4/mmm", "property": "plasma frequency and Fermi velocity", "method": {"name": "r²SCAN", "program": "The DFT code and BoltzTraP2 26.3.1", "known_error": "In our tests on 28 metals, its plasma frequencies missed the measured ones by 13% in the median and were mostly too high, most of all in the magnets Fe and FeSn, at 1.7 and 2.6 times the measured."}, "notes": ["BoltzTraP2 interpolated the bands from 256 irreducible k-points. The sums over the Fermi surface are at 300 K, without spin–orbit coupling. The plasma frequency is Drude's, unscreened. All electrons are taken to have one mean free path λ, which isn't calculated. Correlations that make electrons heavier are left out."], "structure": {"cell": {"a": 3.32, "c": 6.545}, "sites": [["Sc", "2g", 0, 0, 0.2435], ["Pt", "1c", 0.5, 0.5, 0], ["Zn", "1d", 0.5, 0.5, 0.5]], "relaxed_in": "r²SCAN", "starting_structure": "a calculated one from the Open Quantum Materials Database"}, "values": {"plasma_frequency_eV": 5.01, "rms_fermi_velocity_1e5_m_per_s": 5.7, "resistivity_times_mean_free_path_1e-16_ohm_m2": 11.7, "lowest_plasma_frequency_eV": 4.17, "highest_plasma_frequency_eV": 5.38, "resistivity_times_mean_free_path_along_best_axis_1e-16_ohm_m2": 10.4, "resistivity_times_mean_free_path_along_worst_axis_1e-16_ohm_m2": 15.5}, "ground_state": {"method": "r²SCAN", "program": "dft", "energy_above_hull_meV_per_atom": 8, "magnetic_order": "none"}, "notes_on_the_results": {"notes": ["The plasma frequency is 5.38 eV in the ab plane and 4.17 along c, with a root mean square of 5.01. On their own k-mesh, these sums have 0.53 states per eV and atom at the Fermi level.", "The resistivity times λ is 10.4 × 10⁻¹⁶ Ω m² in the ab plane and 15.5 along c, with a harmonic mean of 11.7.", "The remaining notes are on the crystal's structure and ground state.", "The crystal lies 8 meV per atom above another structure of this formula, one from the Materials Project in space group Fm-3m."]}, "run_times": {"this_property": ["r²SCAN single point with band energies, 3 runs (4 atoms, 576 k-points): from 9 s (bands at 320 k-points) to 15 s (bands at 256 k-points) on 4 vCPUs (Intel Xeon), summing to 36 s.", "BoltzTraP2, band interpolation and Boltzmann transport, 2 runs (4 atoms, 4 bands): 8 s (108 irreducible k-points) and 8 s (256 irreducible k-points) on 4 vCPUs (AMD EPYC).", "Together these used 3.5 vCPU-minutes."]}}